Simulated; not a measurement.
{"formula": "Cd4SeS3", "space_group": "R3m", "property": "point defect", "of": {"defect": "S on Cd's site", "site": ["Cd", "3a", 0, 0, 0.4964]}, "method": {"name": "r²SCAN+rVV10 supercell at one k-point, searched from several starting structures in PBEsol, corrected for its size, and set against HSE06's band edges", "program": "VASP 6.6.1, with our DFT code for the band edges and the permittivity, and pydefect 0.10.1 for the correction", "known_error": "This sort of defect wasn't checked systematically, but donors' levels deeper than 0.1 eV were 0.4 eV from measured ones on average, and anion vacancies' 0.6 eV; formation energies were 0.5 eV off for Schottky and Frenkel pairs, nearly all in halides, and a like calculation of neutral oxygen vacancies was 0.8 eV off."}, "notes": ["Charges from +4 to −2 were calculated, in a supercell of 56 atoms whose images lie 11.1 Å apart. There, at one mean-value k-point, away from Γ, VASP relaxed 27 defect structures with PBEsol, and then, with r²SCAN+rVV10, the best at each charge that the defect held. A relaxation stops, often at its first step in the second functional, once it is predicted to gain under 4 meV more in the first or 8 meV in the second, and that gain is counted. One that runs out of steps may have up to 50 meV left. The size correction (after Kumagai and Oba) uses a static permittivity of 9.2. Of three sites it is on the one that is lowest at a charge of +4, by 0.33 and 0.58 eV in PBEsol. Its other charges were started only there, and on another site its levels may differ. Of the four sites that Cd has, only three were calculated.", "The remaining notes are on the crystal's structure and ground state.", "The gap in r²SCAN+rVV10 is typically 20 to 30% too narrow, by our tests."], "caution": "Some of these results are doubtful; see the notes after them.", "structure": {"cell": {"a": 4.179, "c": 40.993}, "sites": [["Cd", "3a", 0, 0, 0], ["Cd", "3a", 0, 0, 0.2447], ["Cd", "3a", 0, 0, 0.4964], ["Cd", "3a", 0, 0, 0.7481], ["Se", "3a", 0, 0, 0.3091], ["S", "3a", 0, 0, 0.0617], ["S", "3a", 0, 0, 0.5582], ["S", "3a", 0, 0, 0.8099]], "relaxed_in": "r²SCAN+rVV10", "starting_structure": "a calculated one from the Alexandria database"}, "values": {"host_band_gap_eV": 1.71, "stable_charges": [1, 0, -1, -2], "further_charges_may_be_stable": true, "transition_levels": [{"charges": "+1/0", "above_valence_band_eV": 0.39, "below_conduction_band_eV": 1.32}, {"charges": "0/-1", "above_valence_band_eV": 1.36, "below_conduction_band_eV": 0.35}, {"charges": "-1/-2", "above_valence_band_eV": 1.65, "below_conduction_band_eV": 0.06}], "formation_energy_with_fermi_level_at_valence_band_top_eV": {"+2": 2.05, "+1": 1.88, "0": 2.27, "-1": 3.63, "-2": 5.28}, "formation_energy_with_fermi_level_in_mid_gap_eV": 2.27, "growth_for_these_energies": {"favours_the_defect": "most", "chemical_potentials_from_elements_at_0_K_eV": {"S": -0.12, "Cd": -1.45}, "in_equilibrium_with": ["the phases into which the crystal would decompose, in its place", "elemental Se", "solid CdS from the Materials Project"]}, "opposite_growth": {"chemical_potentials_from_elements_at_0_K_eV": {"S": -1.57, "Cd": 0.0}, "in_equilibrium_with": ["the phases into which the crystal would decompose, in its place", "elemental Cd", "solid CdSe from the Materials Project"], "adds_to_formation_energy_eV": 2.91}, "unpaired_electrons": {"+1": 1, "0": 0, "-1": 1, "-2": 0}, "capture_of_a_carrier": {"charge_before": 1, "captures": "electron", "zero_phonon_line_eV": 1.32, "relaxation_energy_eV": 0.53, "mean_phonon_energy_meV": 19, "huang_rhys_factor": 27.6, "classical_barrier_to_nonradiative_capture_eV": 0.29, "emission_peak_if_radiative_eV": 0.79, "emission_width_at_300_K_eV": 0.4}}, "ground_state": {"method": "r²SCAN+rVV10", "program": "our DFT code", "energy_above_hull_meV_per_atom": 7, "magnetic_order": "none"}, "notes_on_the_results": {"notes": ["Aligned by the mean electrostatic potential, HSE06's valence-band top lies 0.31 eV below r²SCAN+rVV10's, and its conduction-band bottom 0.26 eV above r²SCAN+rVV10's, whose gap is 1.15 eV with the supercell's settings. Unless it is said below, a deep level stays put while those edges move, so its depth changes by that edge's shift.", "At a charge of +1, with one unpaired electron and 74% of the atoms' spin on three S, it has 2 S at 2.06 to 2.10 Å, where Cd had 4 S at 2.54 Å (of which 2 S are now 2.94 to 2.98 Å away), and lies 0.5 Å off the site. At a charge of 0, it has 2 S at 2.17 Å, where Cd had 4 S at 2.54 Å (of which 2 S are now 2.77 to 3.34 Å away), and lies 0.9 Å off the site. At a charge of −1, with one unpaired electron and 59% of the atoms' spin on one S, it has 1 S at 2.08 Å, where Cd had 4 S at 2.54 Å (of which 3 S are now 2.85 to 3.41 Å away), and lies 1.2 Å off the site. At a charge of −2, it has 1 S at 2.09 Å and 1 Cd at 2.51 Å, where Cd had 4 S at 2.54 Å (of which 3 S are now 3.20 to 3.66 Å away), and lies 1.8 Å off the site, and one S atom has moved 1.0 Å away from the defect's site.", "These energies put the crystal 7 meV per atom above its competing phases of other formulas, which is within the functional's error, so it is taken as level with them, which narrows the chemical potentials' range or fixes them.", "At a charge of +1 the defect can capture an electron from the conduction-band bottom, which frees 1.32 eV. The atoms then move, by 6.0 amu^½ Å in mass-weighted distance, and give 0.53 eV to phonons, so the emission peaks at 0.79 eV. Of that relaxation, 0.11 eV is the correction for the cell's size, mostly for the ions' polarisation beyond it. The motion and its forces are only those within the cell. By the forces that set off that motion, the phonons' mean energy is 19 meV, and so the Huang–Rhys factor is 28. That makes the band 0.24 eV wide at half its height in the cold, and 0.40 eV at 300 K. The two states' parabolas cross 0.29 eV up, which is the classical barrier to capture without light. Any error in HSE06's gap passes into these energies. Stiff modes rule the phonons' mean energy, so the Huang–Rhys factor is a lower bound. In our tests in GaN, this method's emission peaks were 0.15 to 0.9 eV too low.", "That near the conduction-band bottom, and at so high a charge, (−1/−2) may not lie in the gap at all, given the error of the correction for the cell's size.", "A separate search, for the crystal's doping limits, found this defect lower, with a formation energy at the valence-band top of 1.50 eV at a charge of +2 and 1.54 eV at +1, though perhaps on another site. So a stable charge or a level may be missing or wrong here.", "The level (−1/−2) lies inside r²SCAN's own conduction band, and would leave the gap if it moved with that edge to HSE06's. Places off the site weren't searched at a charge of +4, and so small an ion may lie lower at one. Only the nearest neighbours are listed, so longer bonds may be left out.", "The remaining notes are on the crystal's structure and ground state.", "Another structure of this formula, one from Alexandria in space group Pmn2_1, lies 5 meV per atom below the crystal."]}, "run_times": {"this_property": ["Our DFT code, r²SCAN single point, 2 runs (8 atoms): 6 s (64 k-points) and 13 s (196 k-points) on 4 vCPUs (AMD EPYC).", "Our DFT code, r²SCAN single point with band energies, 3 runs (8 atoms): from 8 s (64 k-points, bands at 7 k-points) to 15 s (64 k-points, bands at 41 k-points) on 4 vCPUs (AMD EPYC), summing to 33 s.", "Our DFT code, HSE06 single point (8 atoms, 100 k-points): 40 s on 16 vCPUs (AMD EPYC).", "Our DFT code, r²SCAN DFPT Γ-point phonons, permittivity and Born charges with their ground state (8 atoms, 128 k-points, 432-point k-mesh for the density and further k-points of its own for the field's response): 83 s on 16 vCPUs (AMD EPYC).", "pydefect, finite-size charge corrections, 26 runs: 2 to 3 s each on 4 vCPUs, summing to 56 s.", "Its runs, timed or not, include those on the perfect crystal, and any on an element, but not those behind its hull of competing phases."]}}